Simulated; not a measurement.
{"formula": "TiAsSe", "space_group": "Immm", "property": "optical response and colour of a metal", "method": {"name": "r²SCAN", "program": "dft", "known_error": "In our tests on 21 metals, its reflectance near 633 nm missed the measured one by 4 percentage points in the median, but by 19 to 28 in copper, TiN and AuAl₂, and in an earlier test by 38 in VN."}, "notes": ["The spectrum is that of independent particles, without local fields or spin–orbit coupling. The free electrons' damping isn't calculated, but taken as 0.1 eV. The transitions between bands are smeared by 0.1 eV, and their lifetimes, which would smooth peaks and dips, are left out.", "A reflectance is a flat surface's at normal incidence, and the colour is that of its mirror reflection in daylight. They and ε are means over polarisations. The film is free-standing and has that mean ε, and the sunlight is AM1.5G. The sphere is far smaller than the wavelength, and a value for a range is a mean over photon energy. The dip is the lowest clear local minimum from 390 to 750 nm, and its place is only rough."], "caution": "Some of these results are doubtful; see the notes after them.", "values": {"unscreened_plasma_energy_of_free_electrons_eV": null, "polarisation_of_plasmon_and_onset": "none, as they are those of the mean ε", "lowest_plasmon_eV": null, "interband_onset_eV": null, "reflectance_percent": {"450 nm": 53, "550 nm": 48, "633 nm": 50, "650 nm": 51}, "permittivity_at_633_nm": {"ε1": 7.8, "ε2": 21}, "dip_in_reflectance": {"wavelength_nm": 570, "reflectance_percent": 48}, "interband_ε2": {"0.5 eV": 30, "0.75 eV": 20, "1 eV": 16, "1.25 eV": 17, "1.5 eV": 32, "2 eV": 20, "3 eV": 24, "5 eV": 10}, "colour_CIELAB": {"L*": 75, "a*": 2, "b*": -4, "C*": 4}, "sunlight_absorbed_by_an_opaque_piece_percent": 48, "daylight_through_a_10_nm_film_percent": 22, "width_of_hyperbolic_range_eV": 0.0, "absorption_of_a_small_sphere_in_water_um2_per_um3": {"400 to 700 nm": 9.3, "700 to 1350 nm": 3.7}, "mean_interband_ε2_from_800_to_2500_nm": 21}, "structure": {"cell": {"a": 3.492, "b": 5.086, "c": 12.191}, "sites": [["Ti", "4i", 0, 0, 0.3703], ["As", "4g", 0, 0.2432, 0], ["Se", "4j", 0.5, 0, 0.2116]], "relaxed_in": "r²SCAN", "starting_structure": "a calculated one from the Alexandria database"}, "ground_state": {"method": "r²SCAN", "program": "dft", "energy_above_hull_meV_per_atom": 20, "magnetic_order": "none"}, "notes_on_the_results": {"notes": ["In this method it is a semimetal, whose few free carriers depend on how the Fermi level is smeared. Their plasma energy comes out about 1.5 eV (2.1 along a, 0.8 along b and 1.2 along c), which is too rough to count as a value, and the plasmon gets none either.", "Up to 8 eV, the mean ε₂ of the transitions between bands has local peaks of 36 at 1.6 eV and 25 at 2.9 eV. It is already over 1 at 0.3 eV, the lowest energy that is looked at, so no onset is given.", "At 633 nm, by axis, ε is 10 + 19i along a, 1.3 + 28i along b and 11 + 15i along c. Depending on the polarisation, it reflects 48% along a, 58% along b and 43% along c, a contrast of 15 points.", "The absorption of a small sphere of it in water has no strong, clear peak between 0.5 and 5 eV, but rises to 49 μm² per μm³ by 5 eV. The sphere's plasmon needs ε₁ near −3.5 and a small ε₂.", "From 7.04 eV to 8 eV, the highest that is looked at, ε₁ is negative for one polarisation and positive for another, and that is the widest of several such stretches. But to count as hyperbolic it has to be larger in size than ε₂ in both, and no such range is 0.05 eV wide. Within that stretch it comes nearest at 7.81 eV, where ε is 1.4 + 2.9i along a, −1.8 + 4.0i along b and 0.55 + 4.4i along c."]}, "run_times": {"this_property": ["r²SCAN single point with independent-particle optics (6 atoms, 560 k-points, 140-point k-mesh for the optics, 87 bands, k·p interpolation between the k-points): 45 s on 4 vCPUs (AMD EPYC)."]}}